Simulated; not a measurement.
{"formula": "SrNiNpS3", "space_group": "Cmcm", "property": "orbital make-up of the electronic states", "method": {"name": "r²SCAN, with Löwdin's projections of the states", "program": "our DFT code", "known_error": "In our tests on 61 crystals, our DFT code and VASP agreed within 0.05 eV on a centre and 1 point on a share nine times in ten, but another choice of orbitals often changes a share by 10 to 60% of itself, and typically moves a centre by 0.1 eV, or by 0.3 for an early metal's d and 0.7 for a metal's p."}, "notes": ["Our DFT code projects the states on free atoms' orbitals, made orthogonal by Löwdin's method, and our own script averages over energy, so counts and shares are approximate.", "A shell's centre is the mean energy of the middle 80% of its filled states, over all its element's atoms, and its marks are the means around their 10% and 90% points. Its count includes its share of the bonds, so a formally empty shell has one too.", "Energies are from the valence-band top, and states are counted down to −12 eV, or −17 for Np 6d and S 3p. A shell may have gaps between its marks, so its centre is a mean and needn't be a level. Weight in a distant band can pull a mark far out, and the centre too.", "In reality the 5f states of Np are much changed by spin–orbit coupling and by correlation, which are left out, so their figures are only a rough guide.", "The shares of the highest filled and the lowest empty state are means over any states that are degenerate with them. Those within 0.3 eV can differ, since a flatter band nearby can outweigh that state.", "The rest of the states lies in shells that aren't named, such as most elements' outer s, or in no orbital, as between the atoms. Most metals' empty p shells aren't projected on, so their neighbours' counts and shares take in part of that weight.", "The empty d shell of Sr is projected on for the shares, and not for the counts.", "The d shells of Sr and Np are wide enough to take in part of the neighbours' states, so their weight in the filled states can be too high.", "The remaining notes are on the crystal's structure and ground state.", "A partly filled 5f shell has several states in r²SCAN, and a calculation can end in one that is up to 0.1 eV per atom above the lowest, with another gap and another ranking of the magnetic orders.", "The ground state's moments on neptunium are the spins alone, without the orbital moments that spin–orbit coupling brings. The real moments on neptunium, and their order, may be quite different, or they may vanish.", "r²SCAN puts the filled 5f levels of neptunium too high and the empty ones too low, so the real gap may be much wider than r²SCAN's.", "The ground state's two gaps alone don't show whether spin–orbit coupling has inverted the bands.", "r²SCAN can choose the wrong magnetic order, or give one to a crystal that really has none."], "caution": "The crystal's structure or ground state is in some doubt; see the notes after the results.", "values": {"filled_shells": {"Ni 3d": {"electrons_per_atom": 8.9, "centre_eV": -1.38, "lower_mark_eV": -3.9, "upper_mark_eV": -0.4}, "Np 6d": {"electrons_per_atom": 2.4, "centre_eV": null, "lower_mark_eV": null, "upper_mark_eV": -1.0}, "Np 5f": {"electrons_per_atom": 4.1, "centre_eV": -1.15, "lower_mark_eV": -2.8, "upper_mark_eV": -0.5}, "S 3p": {"electrons_per_atom": 4.7, "centre_eV": -4.02, "lower_mark_eV": -5.4, "upper_mark_eV": -2.1}}, "shares_within_0.3_eV_of_the_valence_band_top_percent": {"Ni 3d": 62, "Np 5f": 18, "S 3p": 11, "Np 6d": 4, "Sr 4d": 2, "the rest": 2}, "shares_within_0.3_eV_of_the_conduction_band_bottom_percent": {"Np 5f": 80, "Ni 3d": 6, "S 3p": 5, "Np 6d": 4, "Sr 4d": 2, "the rest": 3}, "shares_of_the_highest_filled_state_percent": {"Ni 3d": 74, "S 3p": 13, "Np 6d": 10, "the rest": 2}, "shares_of_the_lowest_empty_state_percent": {"Np 5f": 82, "Ni 3d": 7, "Sr 4d": 3, "S 3p": 2, "the rest": 6}, "other_spins_edge_below_the_valence_band_top_eV": 0.25, "other_spins_edge_above_the_conduction_band_bottom_eV": 0.9, "top_and_bottom_have_opposite_spins": false}, "structure": {"cell": {"a": 3.917, "b": 12.869, "c": 10.181}, "sites": [["Sr", "4c", 0, 0.2565, 0.25], ["Ni", "4c", 0, 0.5268, 0.25], ["Np", "4a", 0, 0, 0], ["S", "4c", 0, 0.9309, 0.25], ["S", "8f", 0, 0.3632, 0.5756]], "relaxed_in": "r²SCAN", "starting_structure": "a calculated one from the Alexandria database"}, "ground_state": {"method": "r²SCAN", "program": "our DFT code", "energy_above_hull_meV_per_atom": 21, "magnetic_order": "ferrimagnetic", "kind_of_order_is_decided_in_this_method": false}, "notes_on_the_results": {"notes": ["Part of Np 6d lies far down, among the s bands, which pull its lower mark down to −13.5 eV, and can pull its centre too, which comes out at −5.01 eV, so neither is given as a value.", "The remaining notes are on the crystal's structure and ground state.", "The magnetic order is undecided, since the lowest states are too close to rank with confidence.", "The gap depends on the order: in r²SCAN and on the same k-points, another state, with opposed spins and no net moment, has a gap that is 0.12 eV wider."]}, "run_times": {"this_property": ["Our DFT code, r²SCAN single point with density of states, 2 runs (12 atoms, 192 k-points, 1,350-point k-mesh for the density of states, spin-polarised): 3.6 to 4.3 min each on 16 vCPUs (Intel Xeon).", "Of these, the runs added for the analysis of the shells (methods run: r²SCAN) used 69 vCPU-minutes.", "Of these, the runs added for the analysis of the band edges (methods run: r²SCAN) used 57 vCPU-minutes.", "A calculation may also rest on runs that weren't added for it."]}}